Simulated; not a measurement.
{"formula": "Bi2NiZrO6", "space_group": "P2_1/c", "property": "Bader charges", "method": {"name": "r²SCAN+U (U = 2.4 eV on Ni), with Bader's analysis of the density", "program": "our DFT code", "known_error": "In our tests on over 100 crystals, our DFT code's and VASP's mean charges of an element differed by 0.01 e in the median, and by about 0.3 e at most, in perchlorates, where our DFT code's match a calculation with all the electrons."}, "notes": ["A Bader charge is not an oxidation state: in a salt it's usually smaller, and in an alloy it also counts how the atoms share the space.", "Our own script averages the atoms' charges, and gives any maximum of the density on a bond between two like atoms of a non-metal or metalloid to those atoms.", "The values leave out spin–orbit coupling.", "The remaining notes are on the crystal's structure and ground state.", "In our tests on oxides of divalent Mn or Ni, the gap in r²SCAN with a U was mostly too narrow, by up to 1.8 eV.", "With spin–orbit coupling a gap in r²SCAN+U is usually too narrow, so it needn't be nearer the real one than the gap without.", "r²SCAN+U can choose the wrong magnetic order, or give one to a crystal that really has none."], "caution": "The crystal's structure or ground state is in some doubt; see the notes after the results.", "structure": {"cell": {"a": 5.523, "b": 5.862, "c": 9.658, "beta": 124.34}, "sites": [["Bi", "4e", 0.241, 0.0439, 0.7516], ["Ni", "2a", 0, 0, 0], ["Zr", "2d", 0.5, 0, 0.5], ["O", "4e", 0.1312, 0.1883, 0.4471], ["O", "4e", 0.2662, 0.693, 0.4465], ["O", "4e", 0.3638, 0.035, 0.2485]], "relaxed_in": "r²SCAN+U (U = 2.4 eV on Ni)", "starting_structure": "a calculated one from the Alexandria database"}, "values": {"mean_charges_e": {"Bi": 1.93, "Ni": 1.35, "Zr": 2.62, "O": -1.3}, "mean_basin_volumes_Å3": {"Bi": 17.0, "Ni": 9.1, "Zr": 9.9, "O": 12.7}}, "ground_state": {"method": "r²SCAN+U", "program": "our DFT code", "energy_above_hull_meV_per_atom": 75, "magnetic_order": "antiferromagnetic"}, "notes_on_the_results": {"notes": ["The remaining notes are on the crystal's structure and ground state.", "The ground state's band edges weren't searched for again with spin–orbit coupling, so its gap with that may be too wide."]}, "run_times": {"this_property": ["Our DFT code, r²SCAN+U single point with Bader charges (40 atoms, 80 k-points, spin-polarised): 71 s on 16 vCPUs (AMD EPYC)."]}}